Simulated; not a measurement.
{"material": "amorphous Ti₅₁La₃₀Ba₁₂Zr₇ oxide", "family": "optical oxide films and glasses", "design": {"base": "Ti", "second": "Zr", "second_percent": 7, "third": "La", "third_percent": 30, "fourth": "Ba", "fourth_percent": 12}, "nominal_atomic_percent": {"Ba": 4.4, "La": 10.99, "O": 63.37, "Ti": 18.68, "Zr": 2.56}, "method": "One cell of this glass, which learned potentials quenched from the melt and DFT then relaxed. One cell's values scatter about the glass's. Springs kept the hot anions from pairing. So fast a quench leaves more disorder than a real glass has, and the composition may really crystallise or unmix. VASP then calculated the cells in r²SCAN+rVV10 at one k-point, without spin. A cell counts as relaxed if no force is over 0.15 eV/Å. A learned potential proposes how the ions follow a strain or a field, and directions in which it slides are pinned. That can leave one cell's modulus a fifth too high. The moduli are Voigt's averages, an upper bound. Neighbours are counted within 1.32 times the cation's usual distance to its three nearest anions, and their means are over the cations. The mean bond length averages each kind of bond's median. The formation energy is from the elements' crystals and molecules, whose runs had their own cutoff and k-meshes, with no correction. The electrons' responses are plain r²SCAN's. The spectrum is of independent electrons on a finer mesh, with the empty bands raised by HSE06's shift. Tauc's line is fitted where α is 30,000 to 200,000 per cm, and no gap is given where it ends well below the cells' lowest transitions. The index is at 633 nm, from ε∞ in a finite field, with that spectrum's dispersion.", "check_against_measurements": {"summary": "Against measurements on dense films and bulk glasses of oxides and oxynitrides, this method's mean error, and its root-mean-square error in a change, were: density 1% low and 5% (45 cases); Young's modulus 18% low and 21% (29 cases); index 1% high and 3% (34 cases); dielectric constant κ 3% low and 37% (76 cases); Tauc gap 13% low and 23% (31 cases, and 1 with no value). Over amorphous materials of all sorts, they were 1% high and 2% for 50 bond lengths, and 1% high and 13% for 53 coordination numbers. No formation energy or thermal conductivity was compared.", "properties": {"density": {"bar": "met", "least_change_taken_as_resolved": "12%"}, "Young's modulus": {"bar": "missed, with an error in a change of 21% (23% among films), against a bar of 11% and 64% for predicting no change", "least_change_taken_as_resolved": "26%"}, "refractive index": {"bar": "missed, with an error in a change of 4.1% among films, against a bar of 3.5% and 19% for predicting no change", "least_change_taken_as_resolved": "7%"}, "dielectric constant κ": {"bar": "missed, with an error in a change of 37% (45% among films), against a bar of 15% and 90% for predicting no change", "least_change_taken_as_resolved": "57%"}, "Tauc gap": {"bar": "missed, with an error in a change of 23%, against a bar of 9% and 39% for predicting no change", "least_change_taken_as_resolved": "26%"}, "mean bond length": {"bar": "missed, with an error in a change of 2.7% among films, against a bar of 2% and 22% for predicting no change", "least_change_taken_as_resolved": "4%"}, "mean coordination number": {"bar": "missed, with an error in a change of 13% (15% among films), against a bar of 10% and 69% for predicting no change", "least_change_taken_as_resolved": "17%"}}}, "known_limit": "In the comparison with measurements, five of nine films with much La or Zr had a calculated κ of 1.6 to 1.8 times the measured one, though two of LaLuO₃ had a third too little. So a rise in κ that comes from adding either may not be real.", "atoms_in_the_cell": {"Ba": 4, "La": 12, "O": 64, "Ti": 19, "Zr": 2}, "density_g_per_cm3": 5.213, "youngs_modulus_gpa": 106.457, "mean_coordination": 6.514, "mean_bond_length_angstrom": 2.288, "formation_energy_ev_per_atom": -3.544, "static_dielectric_constant": 23.782, "refractive_index": 2.17, "tauc_gap_ev": 4.473, "bulk_modulus_gpa": 99.868, "shear_modulus_gpa": 40.253, "electronic_dielectric_constant": 4.514, "hse06_gap_between_levels_at_gamma_ev": 4.375, "failures": [], "structure_from_the_learned_potential": {"cubic_cell_side_angstrom": 11.197, "positions_angstrom": {"Ba": [[1.614, 3.239, 9.651], [0.668, 0.124, 2.354], [4.175, 8.806, 1.661], [6.036, 2.462, 5.155]], "La": [[6.136, 1.286, 1.524], [1.086, 6.514, 7.573], [9.687, 5.082, 10.792], [9.549, 1.342, 10.831], [7.206, 6.6, 2.422], [10.029, 8.973, 10.16], [0.738, 11.092, 7.563], [1.658, 2.976, 5.575], [9.387, 3.22, 7.315], [9.614, 8.694, 5.315], [4.627, 4.871, 7.989], [4.869, 8.424, 6.83]], "O": [[6.023, 6.409, 0.191], [9.444, 10.821, 3.406], [4.793, 6.271, 2.572], [8.182, 6.802, 6.073], [0.37, 2.138, 7.487], [4.909, 9.418, 4.273], [0.261, 7.06, 5.415], [10.411, 3.95, 3.287], [2.61, 9.589, 10.956], [11.147, 3.153, 0.704], [6.469, 6.966, 8.264], [9.658, 10.479, 0.8], [8.478, 6.93, 9.933], [2.44, 4.573, 7.33], [3.756, 3.886, 4.068], [2.766, 0.705, 6.045], [10.879, 4.47, 5.964], [0.738, 0.538, 10.382], [5.909, 11.028, 8.402], [0.114, 5.758, 1.658], [4.699, 2.428, 7.342], [7.534, 9.244, 9.99], [2.513, 4.603, 1.442], [7.278, 9.649, 6.318], [1.467, 5.048, 4.082], [4.794, 11.153, 0.033], [0.786, 9.489, 5.858], [3.02, 1.106, 8.866], [0.449, 7.965, 0.605], [7.66, 8.811, 3.681], [3.366, 9.83, 8.043], [5.068, 8.717, 9.978], [2.921, 7.51, 5.491], [9.659, 6.605, 3.573], [9.403, 11.013, 8.855], [0.021, 1.286, 4.701], [9.652, 8.234, 7.799], [8.666, 2.55, 4.698], [6.847, 10.092, 1.416], [7.708, 1.476, 7.2], [1.132, 8.518, 8.935], [6.912, 0.406, 3.8], [2.461, 10.062, 3.779], [3.454, 7.11, 8.313], [4.976, 3.584, 1.557], [4.232, 4.467, 10.235], [5.138, 11.192, 5.905], [6.996, 4.394, 6.929], [2.248, 7.343, 2.996], [7.304, 4.727, 4.0], [5.204, 6.145, 5.614], [0.862, 5.726, 10.176], [2.922, 1.718, 0.952], [9.399, 3.234, 9.608], [8.386, 4.868, 1.574], [9.826, 5.53, 8.181], [8.342, 2.195, 1.901], [3.27, 6.803, 0.145], [7.216, 0.831, 10.692], [11.195, 8.793, 3.312], [1.611, 2.602, 3.023], [4.129, 1.255, 3.391], [9.001, 8.048, 1.418], [9.519, 11.02, 6.241]], "Ti": [[4.434, 5.273, 0.596], [3.717, 11.138, 4.605], [6.206, 10.589, 10.159], [1.614, 8.495, 4.549], [0.716, 3.927, 2.106], [6.578, 10.076, 4.61], [2.933, 8.623, 9.35], [10.611, 7.514, 2.202], [8.642, 3.605, 2.958], [1.516, 6.448, 0.491], [3.417, 2.948, 2.424], [10.962, 5.499, 4.529], [6.946, 5.566, 5.623], [8.599, 6.817, 8.001], [8.467, 9.834, 2.061], [9.52, 0.908, 4.708], [8.05, 11.035, 7.556], [4.313, 0.729, 7.541], [6.531, 7.621, 9.991]], "Zr": [[2.752, 0.358, 10.7], [3.412, 6.002, 4.008]]}}, "structure_relaxed_by_dft": {"cubic_cell_side_angstrom": 11.133, "positions_angstrom": {"Ba": [[1.674, 3.261, 9.632], [0.627, 0.126, 2.331], [4.201, 8.772, 1.671], [6.011, 2.426, 5.086]], "La": [[6.081, 1.324, 1.442], [1.081, 6.516, 7.515], [9.653, 5.079, 10.727], [9.537, 1.373, 10.779], [7.16, 6.545, 2.391], [10.007, 8.964, 10.121], [0.714, 11.025, 7.535], [1.65, 2.974, 5.583], [9.308, 3.201, 7.295], [9.552, 8.651, 5.266], [4.613, 4.833, 7.939], [4.827, 8.389, 6.833]], "O": [[5.999, 6.366, 0.176], [9.353, 10.716, 3.484], [4.773, 6.215, 2.558], [8.167, 6.752, 6.047], [0.334, 2.155, 7.492], [4.838, 9.304, 4.304], [0.264, 7.027, 5.343], [10.368, 3.897, 3.255], [2.596, 9.52, 10.969], [11.11, 3.155, 0.665], [6.438, 6.907, 8.206], [9.564, 10.461, 0.853], [8.446, 6.918, 9.885], [2.421, 4.566, 7.273], [3.759, 3.852, 4.07], [2.758, 0.699, 6.009], [10.788, 4.445, 5.915], [0.705, 0.47, 10.337], [5.847, 10.986, 8.341], [0.104, 5.741, 1.667], [4.663, 2.432, 7.264], [7.512, 9.219, 9.779], [2.496, 4.599, 1.398], [7.253, 9.593, 6.286], [1.465, 5.014, 4.043], [4.757, 11.118, 0.018], [0.793, 9.438, 5.826], [2.982, 1.124, 8.805], [0.436, 7.938, 0.614], [7.55, 8.727, 3.635], [3.33, 9.781, 8.06], [5.056, 8.678, 9.928], [2.886, 7.465, 5.502], [9.562, 6.569, 3.548], [9.4, 10.984, 8.824], [0.072, 1.263, 4.697], [9.652, 8.205, 7.749], [8.618, 2.51, 4.684], [6.766, 9.959, 1.263], [7.656, 1.428, 7.114], [1.113, 8.494, 8.924], [6.79, 0.328, 3.634], [2.437, 10.014, 3.721], [3.43, 7.062, 8.307], [4.951, 3.567, 1.551], [4.19, 4.437, 10.167], [5.119, 11.12, 5.855], [6.951, 4.344, 6.877], [2.262, 7.304, 2.984], [7.268, 4.688, 3.986], [5.165, 6.118, 5.589], [0.879, 5.728, 10.126], [2.898, 1.726, 0.924], [9.21, 3.246, 9.572], [8.348, 4.81, 1.557], [9.814, 5.507, 8.15], [8.322, 2.13, 1.898], [3.275, 6.8, 0.141], [7.184, 0.844, 10.588], [11.131, 8.746, 3.284], [1.613, 2.581, 3.004], [4.108, 1.241, 3.35], [8.923, 8.029, 1.386], [9.512, 10.932, 6.26]], "Ti": [[4.414, 5.244, 0.599], [3.684, 11.059, 4.576], [6.175, 10.528, 10.097], [1.605, 8.439, 4.508], [0.747, 3.922, 2.08], [6.503, 10.001, 4.59], [2.907, 8.553, 9.355], [10.519, 7.485, 2.174], [8.605, 3.557, 2.939], [1.532, 6.43, 0.511], [3.414, 2.884, 2.443], [10.889, 5.465, 4.48], [6.911, 5.537, 5.591], [8.596, 6.794, 7.96], [8.341, 9.795, 2.055], [9.509, 0.887, 4.741], [8.016, 10.942, 7.556], [4.277, 0.735, 7.495], [6.518, 7.577, 9.916]], "Zr": [[2.722, 0.342, 10.634], [3.424, 5.963, 4.025]]}}, "run_times": ["melt and quench on the learned potential PET-MAD-S 1.6 (with VASP's single points, to correct its pressure), 6 runs (96 to 103 atoms): 9,523 to 15,510 s each on 4 vCPUs (AMD EPYC).", "r²SCAN+rVV10 relaxation in VASP, 6 runs (96 to 103 atoms): 526 to 1,473 s each on 16 vCPUs (AMD EPYC).", "r²SCAN response to a field in VASP, 4 runs (96 to 103 atoms): 4,041 to 6,539 s each on 16 vCPUs (AMD EPYC).", "r²SCAN+rVV10 force constants in VASP, 4 runs (96 to 103 atoms): 996 to 2,277 s each on 16 vCPUs (AMD EPYC).", "r²SCAN+rVV10 elastic constants in VASP, 6 runs (96 to 103 atoms): 1,948 to 4,808 s each on 16 vCPUs (AMD EPYC).", "HSE06 levels in VASP, 4 runs (96 to 103 atoms): 458 to 604 s each on 16 vCPUs (AMD EPYC, Intel Xeon).", "r²SCAN optical spectrum in VASP, 4 runs (96 to 103 atoms): 1,034 to 2,429 s each on 16 vCPUs (AMD EPYC, Intel Xeon).", "r²SCAN response to a field in VASP (again, by damped steps, as the Born charges had missed their sum rule) (101 atoms): 6,771 s on 16 vCPUs (AMD EPYC)."]}